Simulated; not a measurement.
{"formula": "Ag3Mg2PtO6", "space_group": "C2/m", "property": "lattice thermal conductivity", "of": {"temperature_K": 600}, "method": {"name": "the phonons' Boltzmann equation with three-phonon, four-phonon and isotope scattering but none by electrons, and wave-like tunnelling between branches, on forces from r²SCAN", "program": "The DFT code, phono3py 4.13 and FourPhonon 1.3, with our own scripts for the force constants", "known_error": "In our test on six metals, against the lattice's part in published calculations that have the electrons' scattering, three came within 15% and three were about 2 to 4 times too high, and four carbides and nitrides that we checked for their high values were 4 to 9 times too high."}, "notes": ["The crystal is taken as perfectly ordered, and any mixing of its elements on one kind of site, as in a solid solution, would usually lower the conductivity, and greatly if their masses differ widely.", "The conductivity is a mean over directions, for the perfect lattice as it is at 0 K, whether or not that survives to this temperature.", "The force constants were fitted to the forces in 118 randomly displaced supercells, without the long-range forces of Born charges, which need a gap.", "In r²SCAN the crystal has no gap, or one of under 0.1 eV. Heat that electrons carry, which is most of a good metal's, is left out, and so is their scattering of phonons. In our test, InAs, InSb and black phosphorus, whose calculated gaps are under 0.1 eV, came within 13% of their measured conductivities. Cu, TiC and θ-TaN came within 15% of the lattice's part in published calculations that have that scattering, but W was 4 times as high. Al was about 2 to 3.5 times as high as published even without it. TiN, HfN, TaC and NbC, which were checked for their high values, were 4 to 9 times as high as published lattice parts.", "The strongest bonds set the cubic forces' share, which says little of a loosely held atom.", "The carriers' medians are weighted by the heat that each mode carries, and that of the free path needn't be the product of the other two. These medians follow whichever modes still carry the heat, so more scattering can raise them.", "The carriers' speed along a direction is only its part that way, and the figures that name no direction are of the mean.", "Branches are counted from the lowest at each wavevector.", "The phonons' mesh has 810 wavevectors, and a listed mode's share of the heat is that of all its equivalent wavevectors together. The modes nearest Γ also stand for the longer waves that the mesh misses, so their shares, and those of the lowest frequencies, depend on the mesh. The four-phonon rates are sampled at random, so the lifetime and share of a mode that is scattered mostly that way can be far off.", "Tunnelling between branches is in the conductivity, and is left out of the shares of the heat and of the medians.", "An element's sites are numbered in the order in which the structure lists them.", "The heat capacity and the diffusivity too are the vibrations' alone.", "The supercells' electrons are smeared by 0.2 eV, which weakens any anomaly that comes from the Fermi surface.", "Wavevectors q are in the reciprocal axes of the conventional cell.", "The values leave out spin–orbit coupling."], "caution": "Some of these results are doubtful; see the notes after them.", "structure": {"cell": {"a": 5.306, "b": 9.19, "c": 6.4, "beta": 106.11}, "sites": [["Ag", "2a", 0, 0, 0], ["Ag", "4g", 0, 0.3405, 0], ["Mg", "4h", 0, 0.1666, 0.5], ["Pt", "2d", 0, 0.5, 0.5], ["O", "4i", 0.1204, 0, 0.3328], ["O", "8j", 0.1055, 0.3377, 0.3329]], "relaxed_in": "r²SCAN", "starting_structure": "a guess, made by putting other elements into another crystal's structure, and relaxing or resizing it with learned potentials"}, "values": {"conductivity_W_per_m_K": 6.9, "conductivity_by_axis_W_per_m_K": {"a": 5.2, "b": 5.0, "c": 10}, "principal_conductivities_W_per_m_K": [5.0, 5.2, 11], "isotopically_pure_conductivity_W_per_m_K": 7.0, "conductivity_in_100_nm_grains_W_per_m_K": 4.5, "conductivity_by_axis_within_one_100_nm_grain_W_per_m_K": {"a": 3.9, "b": 3.6, "c": 6.0}, "frequency_below_which_heat_is_carried_in_100_nm_grains_cm-1": {"50%": 75, "90%": 270}, "percent_of_heat_by_the_lowest_three_branches_in_100_nm_grains": 52, "lattice_thermal_diffusivity_mm2_per_s": 2.2, "isochoric_heat_capacity_MJ_per_m3_K": 3.09, "heat_carriers": {"median_free_path_nm": 46, "median_speed_km_per_s": 2.9, "median_lifetime_ps": 16, "percent_of_heat_capacity_that_carries_half_the_heat": 0.73}, "heat_carriers_along_the_best_direction": {"median_speed_km_per_s": 3.3, "median_lifetime_ps": 22, "percent_of_heat_capacity_that_carries_half_the_heat": 0.18}, "heat_carriers_along_the_worst_direction": {"median_speed_km_per_s": 1.8, "median_lifetime_ps": 13, "percent_of_heat_capacity_that_carries_half_the_heat": 0.59}, "frequency_below_which_heat_is_carried_cm-1": {"50%": 49, "90%": 214}, "percent_of_heat_by_frequency_cm-1": {"0 to 50": 51, "50 to 100": 20, "100 to 150": 12, "150 to 200": 6, "200 to 250": 3, "250 to 300": 4, "over 300": 4}, "percent_of_heat_by_branch": {"1": 30, "2": 21, "3": 17, "4": 1, "5": 1, "6": 1, "7 to 36": 29}, "modes_that_carry_the_most_heat": [{"branch": 1, "at": "q = (1/9, 1/5, 0)", "equivalent_wavevectors": 4, "frequency_cm-1": 21, "speed_km_per_s": 4.1, "lifetime_ps": 68, "percent_of_heat": 3.9}, {"branch": 3, "at": "q = (0, 0, 1/9)", "equivalent_wavevectors": 2, "frequency_cm-1": 43, "speed_km_per_s": 7.0, "lifetime_ps": 49, "percent_of_heat": 3.7}, {"branch": 1, "at": "q = (1/9, 0, 0)", "equivalent_wavevectors": 2, "frequency_cm-1": 16, "speed_km_per_s": 4.7, "lifetime_ps": 88, "percent_of_heat": 3.7}, {"branch": 3, "at": "q = (0, 1/5, 1/9)", "equivalent_wavevectors": 4, "frequency_cm-1": 48, "speed_km_per_s": 5.9, "lifetime_ps": 28, "percent_of_heat": 3.1}, {"branch": 2, "at": "q = (1/9, 1/5, −1/9)", "equivalent_wavevectors": 4, "frequency_cm-1": 30, "speed_km_per_s": 4.6, "lifetime_ps": 45, "percent_of_heat": 3.1}, {"branch": 1, "at": "q = (0, 1/5, 0)", "equivalent_wavevectors": 2, "frequency_cm-1": 11, "speed_km_per_s": 1.7, "lifetime_ps": 230, "percent_of_heat": 1.3}, {"branch": 3, "at": "q = (1/9, 0, −1/9)", "equivalent_wavevectors": 2, "frequency_cm-1": 38, "speed_km_per_s": 4.7, "lifetime_ps": 32, "percent_of_heat": 1.3}, {"branch": 1, "at": "q = (2/9, 1/5, −1/9)", "equivalent_wavevectors": 4, "frequency_cm-1": 31, "speed_km_per_s": 3.3, "lifetime_ps": 44, "percent_of_heat": 1.2}], "heat_capacity_weighted_anharmonic_linewidth_percent_of_frequency": 2.4, "that_linewidth_without_four_phonon_scattering_percent": 1.3, "cubic_forces_at_classical_thermal_displacements_percent_of_harmonic": 23, "four_phonon_percent_of_heat_carrying_phonons_scattering": 22, "tunnelling_percent_of_conductivity": 4}, "ground_state": {"method": "r²SCAN", "program": "dft", "energy_above_hull_meV_per_atom": 0, "magnetic_order": "none"}, "notes_on_the_results": {"notes": ["Its phonons live so long that scattering by electrons, which is left out, may well dominate. So the conductivity may be several times too high, and fall too fast with temperature.", "The direction of the lowest principal value lies along b.", "The conductivity would be 60% higher without four-phonon scattering, and unchanged in the relaxation-time approximation. The rise without four-phonon scattering is more than those collisions' share suggests, partly since it rests on modes with little other scattering, which are sampled coarsely.", "Our own correction for the longest sound waves, which phono3py's mesh samples poorly, gives 12% of the conductivity.", "The grains' walls are taken to scatter every phonon. The conductivity in grains includes 0.30 W/(m K) of tunnelling, which was calculated again with the walls' scattering added to the modes' widths. The values by axis within one grain include tunnelling.", "Tunnelling isn't calculated again for the mean values without four-phonon scattering and with one isotope of each element, but is held at 0.30 W/(m K).", "By the fitted force constants, the lowest optical mode at Γ is 84 cm⁻¹, moving the atoms mostly along a, with 99% of its kinetic energy on Ag (99% on Ag2); and the lowest mode of the waves that double the cell, at q = (0, 0, 1/2), is 35 cm⁻¹, moving the atoms mostly along a, with 58% of its kinetic energy on Pt, 27% on O (19% on O2) and 15% on Mg. Under 40 cm⁻¹ the fit can be off by tens of cm⁻¹, and can hide a weak instability. A mode can be low because its atoms are heavy, so these shares needn't show which atom is held most loosely.", "A separate calculation of its harmonic spectrum, by frozen waves, found no imaginary mode at its own wavevectors.", "The remaining notes are on the crystal's structure and ground state.", "The ground state's Fermi level lies about 0.3 eV below a gap of about 2.1 eV, with 1 hole between them for every 12 atoms."]}, "run_times": {"this_property": ["Drawing of randomly displaced supercells: 2 s on 4 vCPUs (AMD EPYC).", "r²SCAN single point, 122 runs: from 14 s (36 atoms, 36 k-points) to 75 s (60 atoms, 60 k-points) on 16 vCPUs (AMD EPYC), summing to 55 min.", "phono3py and FourPhonon, phonon Boltzmann transport with three-phonon scattering and randomly sampled four-phonon processes, after a fit of force constants to given forces (12 atoms, 810 three-phonon q-points): 6.1 min on 16 vCPUs (AMD EPYC).", "Together these used 16 vCPU-hours."]}}